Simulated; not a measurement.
{"formula": "BaYPt10", "space_group": "Pmmm", "property": "orbital make-up of the electronic states", "method": {"name": "r²SCAN, with Löwdin's projections of the states", "program": "our DFT code", "known_error": "In our tests on 61 crystals, our DFT code and VASP agreed within 0.05 eV on a centre and 1 point on a share nine times in ten, but another choice of orbitals often changes a share by 10 to 60% of itself, and typically moves a centre by 0.1 eV, or by 0.3 for an early metal's d and 0.7 for a metal's p."}, "notes": ["Our DFT code projects the states on free atoms' orbitals, made orthogonal by Löwdin's method, and our own script averages over energy, so counts and shares are approximate.", "A shell's centre is the mean energy of the middle 80% of its filled states, over all its element's atoms, and its marks are the means around their 10% and 90% points. Its count includes its share of the bonds, so a formally empty shell has one too.", "Energies are from the Fermi level, and states are counted down to −12 eV, or −17 for Ba 5p and Y 4d. A shell may have gaps between its marks, so its centre is a mean and needn't be a level. Weight in a distant band can pull a mark far out, and the centre too.", "Densities of states are of both spins, and are converged to about 5%, except beside narrow peaks and in dips. Those at the Fermi level are averaged over about 0.1 eV, so beside a steep edge they take in its tail.", "The rest of the states lies in shells that aren't named, such as most elements' outer s, or in no orbital, as between the atoms. Most metals' empty p shells aren't projected on, so their neighbours' counts and shares take in part of that weight.", "The empty d shell of Ba is projected on for the shares, and not for the counts.", "The d shells of Ba and Y are wide enough to take in part of the neighbours' states, so their weight in the filled states and at the Fermi level can be too high.", "These states are calculated without spin–orbit coupling, which would split Ba 5p and Pt 5d."], "structure": {"cell": {"a": 4.386, "b": 5.431, "c": 9.427}, "sites": [["Ba", "1a", 0, 0, 0], ["Y", "1g", 0, 0.5, 0.5], ["Pt", "1d", 0.5, 0, 0.5], ["Pt", "1f", 0.5, 0.5, 0], ["Pt", "2q", 0, 0, 0.3415], ["Pt", "2r", 0, 0.5, 0.1791], ["Pt", "4v", 0.5, 0.2539, 0.2585]], "relaxed_in": "r²SCAN", "starting_structure": "a calculated one from the Alexandria database"}, "values": {"filled_shells": {"Ba 5p": {"electrons_per_atom": 6.0, "centre_eV": -12.6, "lower_mark_eV": -12.7, "upper_mark_eV": -10.7}, "Y 4d": {"electrons_per_atom": 1.8, "centre_eV": -3.27, "lower_mark_eV": -6.1, "upper_mark_eV": -0.9}, "Pt 5d": {"electrons_per_atom": 9.0, "centre_eV": -3.24, "lower_mark_eV": -5.7, "upper_mark_eV": -1.0}}, "states_at_the_fermi_level_per_eV_per_atom": 0.65, "mean_states_per_eV_per_atom_in_ranges_from_the_fermi_level": {"−1.5 to 0 eV": 1.08, "−0.3 to 0 eV": 0.59, "0 to 0.3 eV": 0.67, "0 to 1.5 eV": 0.44}, "shares_at_the_fermi_level_percent": {"Pt 5d": 82, "Y 4d": 3, "Ba 5d": 2, "the rest": 13}, "states_at_the_fermi_level_per_eV_per_atom_of_its_element": {"Ba 5d": 0.14, "Y 4d": 0.2, "Pt 5d": 0.64}}, "ground_state": {"method": "r²SCAN", "program": "our DFT code", "energy_above_hull_meV_per_atom": 2, "magnetic_order": "none"}, "notes_on_the_results": {"notes": ["Within 1.5 eV of the Fermi level the density of states, per eV and atom and averaged over about 0.1 eV, is highest (2.01) at the lower end of that range. Within 1.5 eV of the Fermi level it is lowest (0.24) at +0.90 eV."]}, "run_times": {"this_property": ["Our DFT code, r²SCAN single point with density of states, 2 runs (12 atoms, 224 k-points, 1,260-point k-mesh for the density of states): 37 to 41 s each on 16 vCPUs (AMD EPYC).", "Of these, the runs added for the analysis of the shells (methods run: r²SCAN) used 11 vCPU-minutes.", "Of these, the runs added for the analysis of the Fermi level (methods run: r²SCAN) used 9.9 vCPU-minutes.", "A calculation may also rest on runs that weren't added for it."]}}